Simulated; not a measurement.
{"formula": "Zn2MoO4(SeO3)", "space_group": "P2_1", "property": "effective masses", "method": {"name": "r²SCAN without spin–orbit coupling or phonons, as the bare bands' conductivity masses, averaged over each edge's carriers at 300 K", "program": "The DFT code and BoltzTraP2 26.3.1"}, "notes": ["A carrier's mass is the harmonic mean over directions.", "The distance to the next band is the least at one k-point, among the states within 0.1 eV of the edge.", "A density-of-states mass gives the effective density of states at 300 K, and can lie under the conductivity mass where a band isn't parabolic.", "The remaining notes are on the crystal's structure and ground state.", "In a wide-gap oxide of Ti, V, Nb, Ta, Mo or W, the gap in r²SCAN is typically 0 to 15% below the measured edge of absorption, by our tests."], "caution": "Some of these results are doubtful; see the notes after them.", "values": {"electron_mass_mₑ": 4.5, "electron_masses_by_direction_mₑ": {"at 4° from a": 2.5, "along b": 6.1, "at 4° from the normal to the ab plane": 9.7}, "electron_density_of_states_mass_mₑ": 3.9, "effective_density_of_conduction_states_at_300_K_per_cm3": 1.9e+20, "conduction_bottom_at": "Γ", "distance_to_the_next_conduction_band_eV": 0.0, "hole_mass_mₑ": 5.1, "hole_masses_by_direction_mₑ": {"at 40° from c": 3.0, "along b": 7.5, "at 40° from the normal to the bc plane": 8.2}, "hole_density_of_states_mass_mₑ": 7.0, "effective_density_of_valence_states_at_300_K_per_cm3": 4.7e+20, "valence_top_at": "Γ", "distance_to_the_next_valence_band_eV": 0.0}, "structure": {"cell": {"a": 5.147, "b": 8.314, "c": 7.232, "beta": 98.66}, "sites": [["Zn", "2a", 0.0342, 0, 0.2727], ["Zn", "2a", 0.4398, 0.1767, 0.985], ["Mo", "2a", 0.4274, 0.6648, 0.4836], ["Se", "2a", 0.0389, 0.8784, 0.8854], ["O", "2a", 0.1666, 0.3426, 0.9513], ["O", "2a", 0.2042, 0.6992, 0.8797], ["O", "2a", 0.2213, 0.5136, 0.552], ["O", "2a", 0.2518, 0.8459, 0.4498], ["O", "2a", 0.2592, 0.9774, 0.0489], ["O", "2a", 0.2942, 0.1871, 0.3385], ["O", "2a", 0.4784, 0.1088, 0.7328]], "relaxed_in": "r²SCAN", "starting_structure": "a measured one from the Crystallography Open Database"}, "ground_state": {"method": "r²SCAN", "program": "dft", "energy_above_hull_meV_per_atom": 0, "magnetic_order": "none"}, "notes_on_the_results": {"on_the_method": {"known_error": "We have no test on bands as narrow as its electrons' and holes', whose masses depend strongly on the functional, and whose real carriers often hop as small polarons."}}, "run_times": {"this_property": ["r²SCAN single point with band energies, 5 runs (22 atoms, 36 k-points): from 15 s (bands at 58 k-points) to 55 s (bands at 320 k-points) on 16 vCPUs, summing to 3.5 min.", "r²SCAN single point with band energies (22 atoms, 36 k-points, bands at 1 k-point): 32 s on 4 vCPUs (Intel Xeon).", "BoltzTraP2, band interpolation and Boltzmann transport (22 atoms, 11 bands, 381 irreducible k-points): 6 s on 4 vCPUs (Intel Xeon).", "Together these used 59 vCPU-minutes."]}}